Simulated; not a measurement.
{"film": "amorphous In–Ga–Zn oxide (In:Ga:Zn = 4:2:3)", "defect": "one added H", "method": "Plane-wave PAW DFT in VASP 6.6.1, with the potentials In_d, Ga_d_GW, Zn, O and H, at 450 eV, in a periodic amorphous cell of about 72 metal atoms, made self-consistent at the one k-point (¼, ¼, ¼). Each run begins with a rough one in PBEsol, which in a charged cell gives a BRMIX warning, as it starts from neutral atoms. Every run is a single point at a structure that r²SCAN relaxed in our DFT code, in a cell that a learned potential had quenched. A defect's structure is a minimum from a search about one site. It needn't be the lowest there, nor its charge the stable one. The cell has one defect for about 100 O, and a uniform background cancels any charge. Its O are matched to the perfect film's by the least movement, which also names any vacant site, and a distance from the defect is from the nearest of that site and its H. The O K edge is the absorption of X-rays by one O's 1s electron, in the dipole approximation, as the mean of three polarisations. The cell is made self-consistent, without spin, with a whole 1s electron or half of one taken from that O and from the cell, in the meta-GGA r²SCAN or LAK. With that density held, the empty levels are found at four special k-points. A line's energy is its level, plus the cost in total energy of the whole hole in the same functional, plus one constant for each method, which puts crystalline ZnO's highest peak at 537.6 eV, the median of seven published spectra, which span 1.1 eV. Lines are Gaussians, 1 eV wide at half height, and there are no vibrations or excitations of a second electron. Everything is for 528 to 548 eV. The edge is where the cross-section first reaches 0.25 Mb, the mean energy is weighted by it, and a peak is a maximum that stands out by 3% of the highest. An initial-state shift is the depth of r²SCAN's 1s level with no hole, less the mean in the perfect cell. For that, the levels of the half of the atoms that lie furthest from the defect are aligned with the perfect cell's. The O is the hydroxyl's, or at a vacancy the one within 4 Å whose level the vacancy changes most, up or down. It's compared with the O at the same site of the perfect film. A film's spectrum would be the mean over all its O. The initial-state shifts aren't corrected for the charged defect's periodic images or background. In, Ga and Zn count as bonded to O within 2.65, 2.35 and 2.5 Å, and to H within 2.45, 2.2 and 2.25, and H to O within 1.3.", "film's_making": "The film is modelled by 6 cubic, periodic and stoichiometric cells of 168 atoms, with no surface and no hydrogen of their own. A learned potential cooled each from a melt, at 10 K/ps from 1,900 to 700 K, at no pressure. 2 more of this film's cells were dropped for beginning to crystallise. r²SCAN relaxed the cells to zero pressure, though a cube keeps a shear stress of about 1 GPa, and aged them: it put a vacancy (neutral, and +2) or a proton at each O, or a hydride beside each metal atom, relaxed, undid that and relaxed again, and kept any form that was over 0.04 eV lower with no O–O or metal–metal bond. A wider search can still find lower ones. A sputtered or ALD film isn't made so, and its structure may differ.", "known_errors": "At three sites in r²SCAN with a whole hole, a 3×3×3 mesh in place of the four k-points changed the cross-section by 1% on average, and moved the edge and peaks by at most 0.1 eV, though a faint peak can come or go. No larger cell was tried, and no second code has repeated a spectrum.", "lab_check": "Six measured peaks of crystalline β-Ga₂O₃, In₂O₃ and Mg(OH)₂ were compared with our nearest ones. On the scale that we had fixed beforehand, from the highest peaks of ZnO and MgO, r²SCAN's with a whole hole were 1.0 eV off on average, or 30% of the peaks' spacing, which misses our bar of 15%. That matched different peaks of MgO, so after seeing the spectra we set the scale here on ZnO alone. On it the miss is 0.5 eV (15%) with a whole hole in either functional, which is no fresh test. Half a hole does as well on the oxides, but gives no separate first peak in the hydroxide. The heights weren't checked, and we found no measured spectrum of a film like these or of a defect.", "series": "O K edges: added H atoms in amorphous In–Ga–Zn oxide (In:Ga:Zn = 4:2:3)", "cell": {"name": "cell 1, site 87", "atoms_with_no_defect": "In32 Ga16 Zn24 O96", "side_Å": 12.83, "film's_density_g/cm³": 6.04}, "charge": "+1", "hydrogen_is": "a hydroxyl", "atoms_within_4_Å_of_the_defect_or_described_below,_by_their_numbers_in_this_cell,_xyz_in_Å": "H 168: 0.00 0.00 0.00; O 84: 0.20 -0.77 0.63; O 131: -0.46 1.30 -0.91; Ga 47: -1.52 -1.63 0.77; O 87: -2.36 -0.80 -0.68; In 16: 1.27 0.34 2.31; Ga 36: -2.38 1.04 -0.93; In 21: 1.61 -1.49 -1.73; In 17: -0.47 2.69 0.75; O 134: 1.52 2.12 1.18; O 147: -0.33 -1.81 -2.33; O 101: 2.53 0.46 -1.59; O 117: -0.64 1.43 2.62; In 23: 1.08 1.98 -2.22; O 73: -2.52 1.95 0.64; Zn 63: -2.51 0.73 2.31; O 86: -2.55 -1.21 2.20; O 163: -1.29 -3.38 0.32; In 28: -1.30 -0.32 -3.40; O 154: 3.26 -0.34 1.64; Zn 59: 3.72 0.54 0.02; O 152: 0.50 0.71 -3.84; O 77: 1.17 -3.69 -0.88; Zn 67: -0.64 -3.55 -1.69", "O": "atom 84", "is": "a hydroxyl's O", "neighbours_(and_how_many_O_each_metal_has)": "Ga at 1.93 Å (4 O), In at 2.28 Å (6 O); H at 1.010 Å", "from_the_defect_Å": 1.01, "in_the_perfect_film": "Ga at 1.87 Å (4 O), In at 2.22 Å (6 O), In at 2.32 Å (6 O)", "moved_from_there_Å": 0.46, "initial-state_shift_in_r²SCAN_eV": 0.93, "of_which_the_change_from_the_perfect_film_eV": 1.05, "absorption_in_the_perfect_film": {"cross-section_in_Mb_at_every_0.5_eV_from_528_eV": {"r²SCAN, whole hole": "0.00 0.00 0.00 0.00 0.01 0.03 0.09 0.28 0.61 0.92 1.06 0.98 0.85 0.76 0.62 0.63 0.76 0.90 0.87 0.74 0.65 0.60 0.51 0.45 0.43 0.43 0.41 0.36 0.34 0.32 0.29 0.27 0.27 0.29 0.31 0.31 0.30 0.29 0.30 0.31 0.32", "r²SCAN, half a hole": "0.00 0.00 0.00 0.01 0.03 0.07 0.17 0.34 0.57 0.83 0.98 0.96 0.96 0.86 0.74 0.79 0.98 1.10 1.03 0.91 0.89 0.80 0.69 0.64 0.60 0.56 0.50 0.46 0.43 0.39 0.34 0.32 0.33 0.35 0.34 0.33 0.33 0.34 0.33 0.33 0.35", "LAK, whole hole": "0.00 0.00 0.00 0.00 0.01 0.03 0.10 0.28 0.61 0.92 1.06 0.97 0.84 0.77 0.63 0.64 0.75 0.87 0.82 0.70 0.63 0.58 0.50 0.43 0.41 0.41 0.40 0.36 0.34 0.32 0.28 0.26 0.26 0.29 0.31 0.31 0.30 0.29 0.29 0.30 0.31"}, "peaks_in_eV_(and_Mb)": {"r²SCAN, whole hole": "533.0 (1.06), 536.6 (0.91)", "r²SCAN, half a hole": "533.1 (0.99), 536.5 (1.11)", "LAK, whole hole": "533.0 (1.06), 536.6 (0.87)"}, "edge_eV": {"r²SCAN, whole hole": 531.45, "r²SCAN, half a hole": 531.26, "LAK, whole hole": 531.44}, "mean_energy_eV": {"r²SCAN, whole hole": 537.84, "r²SCAN, half a hole": 537.99, "LAK, whole hole": 537.81}}, "absorption_with_the_defect": {"cross-section_in_Mb_at_every_0.5_eV_from_528_eV": {"r²SCAN, whole hole": "0.00 0.00 0.00 0.00 0.00 0.00 0.00 0.00 0.01 0.05 0.15 0.39 0.63 0.75 0.74 0.70 0.73 0.74 0.86 1.07 1.18 1.28 1.34 1.33 1.13 0.83 0.66 0.54 0.47 0.39 0.30 0.28 0.31 0.32 0.31 0.32 0.33 0.32 0.30 0.30 0.32", "r²SCAN, half a hole": "0.00 0.00 0.00 0.00 0.00 0.00 0.00 0.01 0.04 0.09 0.22 0.38 0.53 0.62 0.65 0.74 0.74 0.59 0.62 0.78 0.93 1.01 1.09 1.31 1.38 1.30 1.29 1.20 0.97 0.67 0.49 0.44 0.43 0.40 0.40 0.42 0.41 0.37 0.35 0.37 0.36", "LAK, whole hole": "0.00 0.00 0.00 0.00 0.00 0.00 0.00 0.00 0.01 0.04 0.13 0.34 0.59 0.73 0.74 0.69 0.72 0.79 0.87 1.07 1.18 1.26 1.32 1.29 1.12 0.82 0.63 0.52 0.46 0.40 0.32 0.28 0.31 0.33 0.32 0.31 0.33 0.32 0.30 0.29 0.31"}, "peaks_in_eV_(and_Mb)": {"r²SCAN, whole hole": "534.7 (0.76), 539.2 (1.34)", "r²SCAN, half a hole": "535.7 (0.77), 539.8 (1.40)", "LAK, whole hole": "534.8 (0.76), 539.1 (1.32)"}, "edge_eV": {"r²SCAN, whole hole": 533.24, "r²SCAN, half a hole": 533.09, "LAK, whole hole": 533.32}, "mean_energy_eV": {"r²SCAN, whole hole": 539.25, "r²SCAN, half a hole": 539.89, "LAK, whole hole": 539.29}}, "change_from_the_perfect_film_eV": {"edge": {"r²SCAN, whole hole": 1.79, "r²SCAN, half a hole": 1.83, "LAK, whole hole": 1.88}, "mean energy": {"r²SCAN, whole hole": 1.41, "r²SCAN, half a hole": 1.9, "LAK, whole hole": 1.47}}, "run_times": ["r²SCAN ground state, with core levels and field gradients, in VASP, 2 runs (168 to 169 atoms): 425 to 617 s each on 16 vCPUs (Intel Xeon).", "r²SCAN single point with a core hole, and its absorption at that density, in VASP, 2 runs (168 to 169 atoms): 2,754 to 2,796 s each on 16 vCPUs (AMD EPYC).", "r²SCAN single point with half a core hole, and its absorption at that density, in VASP, 2 runs (168 to 169 atoms): 2,143 to 2,625 s each on 16 vCPUs (AMD EPYC).", "LAK single point with a core hole, and its absorption at that density, in VASP, 2 runs (168 to 169 atoms): 1,662 to 2,986 s each on 16 vCPUs (AMD EPYC, Intel Xeon).", "LAK ground state, with core levels and field gradients, in VASP, 2 runs (168 to 169 atoms): 596 to 715 s each on 16 vCPUs (Intel Xeon)."]}